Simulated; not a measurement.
{"material": "amorphous Al₄₈Zr₃₁La₂₁ oxide", "nominal_atomic_percent": {"Al": 18.08, "La": 7.91, "O": 62.34, "Zr": 11.68}, "how_its_cells_were_made": "The learned potential PET-MAD-S 1.6 cooled 6 melts of about 100 atoms (starting temperature 3600 to 4500 K) at 79 to 99 K/ps, with its pressure corrected to DFT's, to 45% of their starting temperature, and then to 300 K in a few ps. VASP, in r²SCAN+rVV10 without spin, then relaxed each glass's atoms and volume at 0 K. Springs kept the hot anions from pairing. So fast a quench leaves more disorder than a real glass has, and the composition may really crystallise or unmix.", "cells": 6, "density": {"method": "The volume that VASP's r²SCAN+rVV10 gave after the learned potential's quench.", "known_error": "It was 4% from the measured density (root mean square) in 45 oxide glasses and dense films.", "g_per_cm3": 4.73}, "thermal_conductivity": {"method": "Calculated by the harmonic theory of Allen and Feldman, in r²SCAN+rVV10 without spin, by our plane-wave PAW DFT code. That relaxed each cell's atoms again at its volume, to 0.003 eV/Å, and found its force constants by perturbation theory, at 500 eV and Γ. They were interpolated to 4×4×4 wavevectors, with the long-ranged forces of the Born charges. A mode's diffusivity sums its couplings to the others by the heat flux, and we gave that sum's delta function a Gaussian's standard deviation of 1.2 to 1.3 meV, which is four spacings of the lower half of the modes. The modes have Bose–Einstein statistics, and the structure is frozen at every temperature. Anharmonicity, the long free paths of sound waves, any electrons' heat and a film's interfaces are left out.", "known_error": "It usually reads low, and it failed its check on films. For about 55 bulk oxide glasses at room temperature, it gave a median 0.8 of the measured value, and 0.65 to 1.1 for eight in ten. About a quarter of those were measured as diffusivities, which we multiplied by our own heat capacities. For 19 oxide and nitride films the median was 0.8 too, but that range was 0.5 to 1.6, and it predicted the changes between one laboratory's films no better than assuming none. In–Zn and In–Ga–Zn oxides read 0.45 to 0.75, and no oxide of Hf or Zr could be checked. Other temperatures are nearly unchecked, and the cold values can be much lower still, as Si₃N₄'s was at 100 K.", "numerical_tests": "In tests on three to fourteen oxide cells each, other k-points, a higher cutoff or HSE06 moved the value at 300 K by under 2%. Twice the atoms moved Al₂O₃'s by 2%, and SiO₂'s by −1 ± 8%. VASP's force constants, with our own sum, agreed within 3% in two cells.", "at_300_k_w_per_m_k": 0.912, "its_standard_error_over_the_cells": 0.02, "by_cell_at_300_k_w_per_m_k": {"1": 0.94, "2": 0.926, "3": 0.84, "4": 0.948, "5": 0.883, "6": 0.937}, "thermal_diffusivity_at_300_k_mm2_per_s": 0.391, "by_temperature_w_per_m_k": {"100 K": 0.416, "150 K": 0.601, "200 K": 0.739, "250 K": 0.84, "300 K": 0.912, "400 K": 1.0, "500 K": 1.06, "600 K": 1.09}}, "minimum_thermal_conductivity": {"method": "Cahill and Pohl's formula, for comparison, with the speeds of sound from Voigt's averages of VASP's r²SCAN+rVV10 elastic constants. For those a learned potential proposed how the ions follow a strain.", "known_error": "For about 75 oxides and nitrides, the value at 300 K was a median 1.0 times the measured one, and 0.7 to 1.6 for eight in ten. Such cells' Young's moduli average about a fifth under the measured ones, so the speeds are probably a tenth low.", "longitudinal_and_transverse_speeds_km_per_s": [5.75, 3.07], "at_300_k_w_per_m_k": 1.0, "at_high_temperature_w_per_m_k": 1.2}, "thermodynamics": {"method": "Our harmonic sums over the same r²SCAN+rVV10 modes of our DFT code, at constant volume.", "known_error": "They weren't checked against measurements. They leave out anharmonicity, expansion, the glass transition and the configurational entropy.", "heat_capacity_j_per_g_k": {"100 K": 0.186, "150 K": 0.292, "200 K": 0.378, "250 K": 0.444, "300 K": 0.493, "400 K": 0.559, "500 K": 0.596, "600 K": 0.62}, "vibrational_entropy_at_300_k_j_per_k_and_mole_of_atoms": 17.9, "zero_point_energy_mev_per_atom": 74.7}, "vibrations": {"method": "Our sums over the same harmonic r²SCAN+rVV10 modes and Allen–Feldman diffusivities of our DFT code, with the cells pooled. A participation ratio is 1 where all atoms share a mode's energy equally.", "known_error": "They weren't checked against measurements. In four cells of various glasses, VASP's wavenumbers agreed within about 5 cm⁻¹ (root mean square). So small a cell describes the lowest band poorly, and overstates a localised mode's participation ratio.", "columns": ["per cent of the modes", "their mean diffusivity in mm²/s", "per cent of the conductivity at 300 K", "their mean participation ratio at Γ", "per cent of the infrared intensity at Γ, by the Born charges of every cell"], "by_wavenumber_per_cm": {"0 to 50": [1.3, 0.933, 4.4, 0.07, 0.2], "50 to 100": [5.9, 0.56, 11.5, 0.17, 0.9], "100 to 150": [7.7, 0.484, 12.8, 0.28, 2.3], "150 to 200": [7.9, 0.438, 11.6, 0.39, 4.1], "200 to 250": [7.9, 0.392, 10.0, 0.43, 4.9], "250 to 300": [8.1, 0.385, 9.5, 0.45, 7.1], "300 to 350": [7.9, 0.365, 8.4, 0.45, 7.9], "350 to 400": [7.4, 0.35, 7.1, 0.42, 9.1], "400 to 450": [7.0, 0.331, 5.8, 0.4, 9.7], "450 to 500": [6.2, 0.332, 4.8, 0.39, 9.0], "500 to 550": [5.8, 0.311, 3.8, 0.35, 8.7], "550 to 600": [4.8, 0.299, 2.8, 0.33, 6.7], "600 to 650": [4.5, 0.281, 2.2, 0.3, 7.0], "650 to 700": [4.0, 0.262, 1.6, 0.27, 6.1], "700 to 750": [3.8, 0.234, 1.2, 0.22, 5.1], "750 to 800": [3.8, 0.234, 1.1, 0.2, 4.6], "800 to 850": [3.3, 0.202, 0.7, 0.16, 3.6], "850 to 900": [2.1, 0.212, 0.4, 0.11, 2.4], "900 to 950": [0.5, 0.107, 0.0, 0.04, 0.6], "950 to 1000": [0.1, 0.06, 0.0, 0.02, 0.1]}}, "dielectric_response": {"method": "Perturbation theory in r²SCAN+rVV10 by our DFT code, on a shifted 2×2×2 mesh, with the ions' part from the harmonic modes at Γ. One soft mode can dominate that part in a cell, so these are medians over every cell.", "known_error": "These weren't themselves checked against measurements. In 356 oxide cells both constants were a median 2% above those of a method in VASP, whose static constant erred by about 25% against measured oxides. That one was 1.6 to 1.8 times too high for five of nine films with much La or Zr, and only 0.4 to 0.6 of the four highest measured constants, those of Nb₂O₅, SrTa₂O₆, LaLuO₃ and a bismuth borate.", "electronic_dielectric_constant": 3.73, "static_dielectric_constant": 16.8, "mean_born_charges_e": {"Al": 2.85, "La": 4.12, "O": -2.25, "Zr": 4.78}}, "run_times": ["r²SCAN+rVV10 relaxation, perturbation theory with a field and Allen–Feldman sums in our DFT code, 6 runs (98 to 101 atoms): 448 to 795 s each on 16 vCPUs (AMD EPYC, Intel Xeon)."]}